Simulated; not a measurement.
{"formula": "V2NiGe", "space_group": "P4/mmm", "property": "relaxed structure and formation energy", "method": {"name": "r²SCAN", "program": "dft", "known_error": "On magnetic metals in our tests, it missed measured formation enthalpies by 0.08 eV per atom and volumes by 2% on average. Its competing phases and elements may have used any of our builds. Put on one zero, their energies agreed within 0.13 meV per atom in nine of ten, but about one magnetic run in fifty ended in another state."}, "notes": ["A learned potential took the relaxation's first steps, and DFT finished it. No distortion of lower symmetry was looked for, except any that an order of spins or orbitals brings, so the crystal may be unstable against one.", "The hull is built from a list of measured and predicted phases of these elements, in the same method. Most of those were relaxed by a learned potential and then loosely by DFT, which in a few left the potential's cell as it was.", "In our tests the cohesive energies of 22 transition metals missed by 0.4 eV per atom on average, and a compound carries its elements' errors in proportion.", "The states at the Fermi level are averaged over about 0.1 eV.", "The formation energy is relative to bcc V, ferromagnetic fcc Ni and diamond Ge.", "r²SCAN can give a metal moments that are too large, or that the real one lacks, and can choose the wrong order."], "structure": {"cell": {"a": 3.573, "c": 4.003}, "sites": [["V", "2e", 0, 0.5, 0.5], ["Ni", "1a", 0, 0, 0], ["Ge", "1c", 0.5, 0.5, 0]], "relaxed_in": "r²SCAN", "before_relaxation": {"source": "a calculated one from the Alexandria database", "space_group": "P4/mmm", "cell": {"a": 3.586, "c": 3.992}, "sites": [["V", "2e", 0, 0.5, 0.5], ["Ni", "1a", 0, 0, 0], ["Ge", "1c", 0.5, 0.5, 0]]}}, "values": {"formation_energy_eV_per_atom": -0.351, "energy_above_hull_meV_per_atom": 16, "cohesive_energy_eV_per_atom": 4.82, "band_gap_eV": 0.0, "states_at_fermi_level_per_eV_per_atom": 0.47, "unenhanced_sommerfeld_coefficient_mJ_per_K2_per_mol_of_atoms": 1.1, "density_g_per_cm3": 7.58, "volume_Å3_per_atom": 12.78, "magnetic_order": "antiferromagnetic", "kind_of_order_is_decided_in_this_method": true, "net_moment_μB_per_formula_unit": 0.0, "dimensions_of_bonding": 3, "is_polar": false, "nearest_neighbours_Å": {"Ni–Ge": 2.53, "V–V": 2.53}, "neighbours": {"V": "4 V at 2.53 Å, 4 Ni at 2.68 Å and 4 Ge at 2.68 Å [cuboctahedron]", "Ni": "4 Ge at 2.53 Å and 8 V at 2.68 Å [cuboctahedron]", "Ge": "4 Ni at 2.53 Å and 8 V at 2.68 Å [cuboctahedron]"}, "shortest_distances_of_other_pairs_Å": {"Ni–Ni": 3.57, "Ge–Ge": 3.57}, "lowest_mixture_of_other_formulas": [{"formula": "V3Ge", "space_group": "Pm-3n", "share_of_atoms": 0.429, "formation_energy_eV_per_atom": -0.384, "structure_is_from": "the Materials Project"}, {"formula": "VNiGe", "space_group": "Pnma", "share_of_atoms": 0.429, "formation_energy_eV_per_atom": -0.398, "structure_is_from": "the Materials Project"}, {"formula": "VNi3", "space_group": "I4/mmm", "share_of_atoms": 0.143, "formation_energy_eV_per_atom": -0.223, "structure_is_from": "the Materials Project"}], "energy_above_that_mixture_meV_per_atom": 16}, "notes_on_the_results": {"notes": ["Another structure of this formula, one built by analogy with a form of V₂FeGe, in space group Ama2, lies 107 meV per atom above the crystal."]}, "run_times": {"relaxation_and_ground_state": ["The learned potential PET-OMat, first guess at the structure, which DFT may not use (4 atoms): 8 s on 4 vCPUs (AMD EPYC).", "r²SCAN single point, 12 runs: from 5 s (4 atoms, 784 k-points, light settings) to 28 s (8 atoms, 300 k-points, spin-polarised, light settings) on 4 vCPUs (AMD EPYC), summing to 2.5 min.", "r²SCAN single point, 2 runs (spin-polarised): 21 s (16 atoms, 1,014 k-points) and 21 s (8 atoms, 2,028 k-points) on 16 vCPUs (AMD EPYC).", "r²SCAN relaxation, 4 runs (4 atoms, 720 k-points, spin-polarised, 5 steps): 13 to 19 s each on 4 vCPUs (AMD EPYC), summing to 67 s.", "r²SCAN relaxation, 5 runs: from 10 s (4 atoms, 720 k-points, spin-polarised, 5 steps) to 29 s (16 atoms, 256 k-points, spin-polarised, 5 steps) on 16 vCPUs (AMD EPYC), summing to 82 s.", "r²SCAN single point with band energies (8 atoms, 2,028 k-points, bands at 205 k-points, spin-polarised): 24 s on 16 vCPUs (AMD EPYC).", "Together these used 54 vCPU-minutes."]}}